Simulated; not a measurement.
{"material": "A free film of cubic (fluorite, Fm-3m) CeO2 with (111) faces, 6 layers of cations thick, in a 1×2 cell, at its crystal's own lattice, bare, doped with 1 × (2 La for Ce and 1 O vacancy) in the cell", "series": ["A free film of cubic (fluorite, Fm-3m) CeO2 with (111) faces, 6 layers of cations thick, in a 1×2 cell, at its crystal's own lattice, bare, doped with 1 × (a dopant's neutral group) in the cell. What changes is the dopant."], "method": "Plane-wave PAW DFT in VASP 6.6.1, with static nuclei and a 600 eV cutoff, on a neutral periodic film of Ce46La2O95 with 14 Å of vacuum and a dipole correction. It was cut from the crystal's r²SCAN+rVV10 structure (indexed on a cell of 5.427, 5.427 and 5.427 Å at 90.0°, 90.0° and 90.0°), with a face of 7.675 × 15.349 Å at 60.0°. Energies are on a 1×1 k-mesh that is shifted off Γ. Levels are on a 2×1 one with Γ, which can miss a band's edge, and so are HSE06's energies, as differences from r²SCAN+rVV10's. One-shot HSE06 is HSE06's energy and levels on r²SCAN+rVV10's orbitals, without self-consistency. There is no vibrational energy, substrate or electrode. The cell has 48 cation sites, 8 in each layer, so the dopants aren't dilute. At each depth the learned potential PET-MAD, with an electrostatic term of ours, searched their sites and surroundings, from the undoped film's r²SCAN+rVV10 structure. The dopants stay in the named layers of cations, or for an anion beside them, and anything that only balances their charge may lie about a layer further. The middle is only 2 layers under a face's, so it isn't the bulk. It is both central layers, which dopants may share, so the sign of the vacuum's step there can depend on which the search took. r²SCAN+rVV10 relaxed the lowest few, with every atom free and steps from PET-MAD, and the other functionals' values are single points on the lowest that keeps the phase, or failing that the lowest. For the solution energy the undoped film takes up 2 cations of hexagonal La2O3 and gives off 2 cations of fluorite CeO2. By our own mark, a doped film keeps its phase if the bonds of the half of its cations that lie furthest from the dopants are, as vectors, within 0.16 Å of the undoped film's on average.", "known_errors": ["r²SCAN+rVV10's segregation energies, against 4 estimated from annealed surfaces (Y in ZrO2 and Al2O3, Ca in MgO and Mg in Al2O3): 143% off on average (our mark is 50%), and 3 are too large in size; 4 of 4 have the right sign. This missed our marks. Their trends across dopants, and the solution energies, are unchecked.", "The crystals' ionisation energies in HSE06, one-shot or self-consistent, against 9 from photoemission on oxides and GaN: 7% off on average (our mark is 10%), and 3 are too large in size; the changes between them are 71% off (mark 50%), and 24 of 27 go the right way. This missed our marks.", "A search with twice the effort, from another seed, found a lower form, by over 0.05 eV a cell, in 3 of 35 of the dopants' depths that keep their phase. The largest gain was 1.05 eV a cell, or 70% of their mean solution energy.", "In PBEsol, Quantum ESPRESSO's energies for each area differ from VASP's by 1.1% on average, in 82 of our bare films.", "On average over the 20 of our bare CeO2 films that had both, one-shot HSE06 differs from self-consistent HSE06 by 1.1% in the energy for each area, -0.05 eV (-0.7%) in the ionisation energy and +1.02 eV (+32.1%) in the gap.", "A dopant's own empty level may be further off. One-shot gaps are wider than self-consistent ones by 10% in TiO2, 32% in CeO2, and within 5% of them in our other compounds that had both.", "A doped film often has several nearly tied forms, and which is lowest can change the vacuum's step by 1 eV, or as much as its whole size."], "thickness_at_the_crystal's_density_nm": 1.88, "segregation_energy_eV_per_La": {"about": "The film's energy with the dopants there, over that with them in its middle.", "in the top layer": {"r²SCAN+rVV10": -0.555, "r²SCAN": -0.517, "PBEsol": -0.512, "LDA": -0.569, "one-shot HSE06": -0.668, "methods_agree_on_the_sign": "yes"}, "in the second layer": {"r²SCAN+rVV10": -0.196, "r²SCAN": -0.179, "PBEsol": -0.187, "LDA": -0.215, "one-shot HSE06": -0.25, "methods_agree_on_the_sign": "yes"}}, "about_the_edges": "Against the vacuum beside each face. The film's own edges are its last filled and first empty levels, wherever in the film they lie.", "the_undoped_film's_own_edges_eV": {"r²SCAN+rVV10": {"top": {"ionisation_energy": 6.62, "electron_affinity": 4.48}, "bottom": {"ionisation_energy": 6.62, "electron_affinity": 4.48}, "gap": 2.13}, "one-shot HSE06": {"top": {"ionisation_energy": 7.17, "electron_affinity": 2.76}, "bottom": {"ionisation_energy": 7.17, "electron_affinity": 2.76}, "gap": 4.41}}, "about_the_sites": "Coordinations are Hoppe's effective ones, with their weighted bond lengths, and charges are Bader's. A vacancy's place is the undoped film's O site that is left over when the others are paired with the doped film's anions. Those often move so that two or more sites share the vacancy, and another of them, a few Å away, could then as well have been given.", "with_the_dopants": {"in the top layer": {"search": "PET-MAD relaxed 887 starts, of which 0 left the phase, and r²SCAN+rVV10 relaxed 3. Of PET-MAD's starts, 1 came from the forms that like dopants or hosts take. The others ended +0.20 and +0.20 eV from this one.", "r²SCAN+rVV10_change_in_the_bonds_far_from_them_A": 0.0, "that_change_in_each_layer_from_the_top_A": [0.3, 0.13, 0.02, 0.01, 0.0, 0.0], "solution_energy_eV_per_La": {"r²SCAN+rVV10": -0.29, "r²SCAN": -0.308, "PBEsol": -0.325, "LDA": -0.337, "one-shot HSE06": -0.558, "methods_agree_on_the_sign": "yes"}, "change_from_the_undoped_film_in_the_top's_vacuum_over_the_bottom's_eV": {"r²SCAN+rVV10": -0.2, "r²SCAN": -0.19, "PBEsol": -0.19, "LDA": -0.19}, "the_film's_own_edges_eV": {"r²SCAN+rVV10": {"top": {"ionisation_energy": 6.34, "electron_affinity": 4.29}, "bottom": {"ionisation_energy": 6.54, "electron_affinity": 4.49}, "gap": 2.05}, "one-shot HSE06": {"top": {"ionisation_energy": 6.95, "electron_affinity": 2.57}, "bottom": {"ionisation_energy": 7.15, "electron_affinity": 2.76}, "gap": 4.39}}, "r²SCAN+rVV10_sites": [{"what": "La", "depth_under_the_top_layer_A": -0.04, "coordination": 6.9, "bond_A": 2.467, "bader_charge_e": 2.17}, {"what": "La", "depth_under_the_top_layer_A": 0.0, "distances_to_those_before_A": [7.65], "coordination": 6.8, "bond_A": 2.472, "bader_charge_e": 2.16}, {"what": "O vacancy", "depth_under_the_top_layer_A": 0.84, "distances_to_those_before_A": [4.53, 4.51]}]}, "in the second layer": {"search": "PET-MAD relaxed 797 starts, of which 0 left the phase, and r²SCAN+rVV10 relaxed 3. Of PET-MAD's starts, 1 came from the forms that like dopants or hosts take. The others ended +0.03 and +0.13 eV from this one.", "r²SCAN+rVV10_change_in_the_bonds_far_from_them_A": 0.0, "that_change_in_each_layer_from_the_top_A": [0.26, 0.15, 0.03, 0.01, 0.0, 0.0], "solution_energy_eV_per_La": {"r²SCAN+rVV10": 0.069, "r²SCAN": 0.031, "PBEsol": 0.0, "LDA": 0.017, "one-shot HSE06": -0.14, "methods_agree_on_the_sign": "no"}, "change_from_the_undoped_film_in_the_top's_vacuum_over_the_bottom's_eV": {"r²SCAN+rVV10": -0.43, "r²SCAN": -0.43, "PBEsol": -0.39, "LDA": -0.38}, "the_film's_own_edges_eV": {"r²SCAN+rVV10": {"top": {"ionisation_energy": 6.19, "electron_affinity": 4.23}, "bottom": {"ionisation_energy": 6.62, "electron_affinity": 4.67}, "gap": 1.96}, "one-shot HSE06": {"top": {"ionisation_energy": 6.75, "electron_affinity": 2.45}, "bottom": {"ionisation_energy": 7.18, "electron_affinity": 2.89}, "gap": 4.29}}, "r²SCAN+rVV10_sites": [{"what": "La", "depth_under_the_top_layer_A": 3.12, "coordination": 7.8, "bond_A": 2.47, "bader_charge_e": 2.16}, {"what": "La", "depth_under_the_top_layer_A": 3.14, "distances_to_those_before_A": [3.84], "coordination": 7.9, "bond_A": 2.467, "bader_charge_e": 2.15}, {"what": "O vacancy", "depth_under_the_top_layer_A": 0.86, "distances_to_those_before_A": [4.45, 4.45]}]}, "in the middle": {"search": "PET-MAD relaxed 960 starts, of which 0 left the phase, and r²SCAN+rVV10 relaxed 3. Of PET-MAD's starts, 1 came from the forms that like dopants or hosts take. The others ended +0.06 and +0.14 eV from this one.", "r²SCAN+rVV10_change_in_the_bonds_far_from_them_A": 0.02, "that_change_in_each_layer_from_the_top_A": [0.01, 0.03, 0.14, 0.23, 0.05, 0.02], "solution_energy_eV_per_La": {"r²SCAN+rVV10": 0.265, "r²SCAN": 0.209, "PBEsol": 0.187, "LDA": 0.232, "one-shot HSE06": 0.109, "methods_agree_on_the_sign": "yes"}, "change_from_the_undoped_film_in_the_top's_vacuum_over_the_bottom's_eV": {"r²SCAN+rVV10": 0.12, "r²SCAN": 0.12, "PBEsol": 0.11, "LDA": 0.11}, "the_film's_own_edges_eV": {"r²SCAN+rVV10": {"top": {"ionisation_energy": 6.62, "electron_affinity": 4.58}, "bottom": {"ionisation_energy": 6.5, "electron_affinity": 4.46}, "gap": 2.04}, "one-shot HSE06": {"top": {"ionisation_energy": 7.18, "electron_affinity": 2.85}, "bottom": {"ionisation_energy": 7.06, "electron_affinity": 2.73}, "gap": 4.33}}, "r²SCAN+rVV10_sites": [{"what": "La", "depth_under_the_top_layer_A": 9.42, "coordination": 7.8, "bond_A": 2.468, "bader_charge_e": 2.15}, {"what": "La", "depth_under_the_top_layer_A": 6.29, "distances_to_those_before_A": [3.82], "coordination": 7.8, "bond_A": 2.468, "bader_charge_e": 2.15}, {"what": "O vacancy", "depth_under_the_top_layer_A": 8.64, "distances_to_those_before_A": [4.49, 4.5]}]}}, "r²SCAN+rVV10_structure_with_the_dopants_in_the_top_layer": {"cell_A": [[7.675, 0.0, 0.0], [7.675, 13.293, 0.0], [0.0, 0.0, 31.4]], "fractional_positions": {"O": "0.1668 0.3330 0.7763; 0.1678 0.8321 0.7740; 0.1443 0.5894 0.7722; 0.6766 0.5894 0.7722; 0.6769 0.8230 0.7717; 0.6884 0.3115 0.7655; 0.1206 0.0946 0.7645; 0.6900 0.0946 0.7645; 0.8482 0.4161 0.7212; 0.3194 0.4161 0.7212; 0.3238 0.1760 0.7209; 0.8447 0.9106 0.7205; 0.3340 0.9106 0.7205; 0.3294 0.6704 0.7204; 0.8335 0.6664 0.7182; 0.5296 0.2434 0.6756; 0.9834 0.2434 0.6756; 0.9870 0.0129 0.6752; 0.4978 0.0021 0.6716; 0.5027 0.4971 0.6716; 0.9998 0.7493 0.6702; 0.5011 0.7493 0.6702; 0.9992 0.5007 0.6701; 0.1728 0.3271 0.6249; 0.1608 0.8391 0.6228; 0.6641 0.8358 0.6215; 0.1709 0.5815 0.6212; 0.6658 0.5815 0.6212; 0.6645 0.0836 0.6205; 0.1680 0.0836 0.6205; 0.6669 0.3330 0.6200; 0.8390 0.4151 0.5721; 0.3305 0.4151 0.5721; 0.3309 0.6689 0.5719; 0.8332 0.6667 0.5715; 0.8336 0.9164 0.5713; 0.3334 0.9164 0.5713; 0.3331 0.1667 0.5713; 0.8339 0.1660 0.5704; 0.5002 0.4997 0.5225; 0.0000 0.4999 0.5218; 0.5005 0.7497 0.5217; 0.9999 0.7497 0.5217; 0.0001 0.2499 0.5214; 0.4998 0.2499 0.5214; 0.5001 0.9997 0.5213; 0.0002 0.9996 0.5213; 0.6662 0.5828 0.4720; 0.1679 0.5828 0.4720; 0.1667 0.3332 0.4719; 0.1669 0.8330 0.4718; 0.6660 0.3339 0.4717; 0.6667 0.8332 0.4717; 0.1673 0.0830 0.4714; 0.6664 0.0830 0.4714; 0.8337 0.6661 0.4221; 0.3336 0.6663 0.4219; 0.8334 0.4166 0.4219; 0.3332 0.4166 0.4219; 0.8332 0.1667 0.4219; 0.8337 0.9163 0.4218; 0.3335 0.9163 0.4218; 0.3332 0.1667 0.4217; 0.5000 0.4998 0.3720; 0.5004 0.7496 0.3719; 0.0002 0.7496 0.3719; 0.0001 0.4998 0.3719; 0.0001 0.9998 0.3718; 0.5000 0.2499 0.3718; 0.0000 0.2499 0.3718; 0.5002 0.9997 0.3718; 0.6667 0.5831 0.3216; 0.1668 0.5831 0.3216; 0.1668 0.8330 0.3216; 0.6669 0.8330 0.3216; 0.6667 0.3332 0.3216; 0.1668 0.0831 0.3215; 0.6668 0.0831 0.3215; 0.1667 0.3332 0.3215; 0.8335 0.6664 0.2731; 0.3334 0.6665 0.2731; 0.8335 0.9164 0.2730; 0.3335 0.9164 0.2730; 0.8334 0.1665 0.2730; 0.8334 0.4165 0.2730; 0.3334 0.4165 0.2730; 0.3334 0.1665 0.2730; 0.5001 0.9998 0.2237; 0.0002 0.9997 0.2237; 0.0001 0.2498 0.2237; 0.5001 0.2498 0.2237; 0.0001 0.7498 0.2237; 0.5002 0.7497 0.2237; 0.0001 0.4997 0.2237; 0.5001 0.4998 0.2237", "La": "0.4989 0.5010 0.7486; 0.5007 0.9992 0.7475", "Ce": "0.4797 0.2562 0.7483; 0.0076 0.2562 0.7483; 0.0135 0.9864 0.7480; 0.9940 0.5058 0.7465; 0.9983 0.7475 0.7463; 0.5063 0.7475 0.7463; 0.3344 0.4166 0.6476; 0.8321 0.4166 0.6476; 0.3351 0.1648 0.6474; 0.3330 0.6669 0.6472; 0.8327 0.9167 0.6470; 0.3336 0.9167 0.6470; 0.8335 0.6663 0.6459; 0.8335 0.1664 0.6423; 0.6668 0.5830 0.5471; 0.1668 0.5830 0.5471; 0.1673 0.3326 0.5469; 0.1662 0.8336 0.5468; 0.6666 0.8332 0.5467; 0.6658 0.3341 0.5462; 0.6655 0.0826 0.5459; 0.1690 0.0826 0.5459; 0.0001 0.4998 0.4471; 0.0003 0.7496 0.4470; 0.5003 0.7496 0.4470; 0.4998 0.5001 0.4468; 0.4996 0.2500 0.4467; 0.0001 0.2500 0.4467; 0.0003 0.9996 0.4466; 0.5004 0.9995 0.4464; 0.8335 0.6663 0.3471; 0.3335 0.6664 0.3470; 0.3332 0.4166 0.3470; 0.8334 0.4166 0.3470; 0.8333 0.1665 0.3469; 0.3335 0.9163 0.3469; 0.8337 0.9163 0.3469; 0.3333 0.1666 0.3469; 0.6667 0.5831 0.2479; 0.1668 0.5831 0.2479; 0.6667 0.3332 0.2479; 0.6668 0.8330 0.2479; 0.6667 0.0831 0.2479; 0.1668 0.0831 0.2479; 0.1667 0.3332 0.2479; 0.1668 0.8331 0.2479"}}, "run_times": ["a crystal's r²SCAN+rVV10 relaxation in VASP, with steps from PET-MAD (12 atoms): 352 s on 16 vCPUs (AMD EPYC).", "a search of the faces with the learned potential PET-MAD, 4 runs (72 to 144 atoms): 351 to 791 s each on 16 vCPUs (AMD EPYC, Intel Xeon).", "a film's r²SCAN+rVV10 relaxation in VASP, with steps from PET-MAD (72 atoms): 1,569 s on 16 vCPUs (AMD EPYC).", "a film's r²SCAN+rVV10 relaxation in VASP, with steps from PET-MAD, 11 runs (143 to 144 atoms): 2,791 to 7,291 s each on 32 vCPUs (AMD EPYC, Intel Xeon).", "a search of the dopants' sites with the learned potential PET-MAD, 12 runs (143 atoms): 466 to 1,201 s each on 32 vCPUs (AMD EPYC, Intel Xeon).", "a search of the dopants' sites with the learned potential PET-MAD, 3 runs (143 atoms): 33 to 36 s each on 8 vCPUs (Intel Xeon).", "a film's single points in VASP, in r²SCAN+rVV10, r²SCAN, PBEsol and the LDA, with Bader's charges by critic2, 4 runs (143 to 144 atoms): 5,164 to 13,618 s each on 32 vCPUs (AMD EPYC, Intel Xeon).", "a film's one-shot HSE06 single point in VASP, after one in r²SCAN+rVV10, 4 runs (143 to 144 atoms): 6,033 to 9,573 s each on 32 vCPUs (AMD EPYC).", "a crystal's single points in VASP, in r²SCAN+rVV10, r²SCAN, PBEsol and the LDA, with Bader's charges by critic2, 2 runs (5 to 24 atoms): 186 to 555 s each on 8 vCPUs (AMD EPYC, Intel Xeon).", "a crystal's one-shot HSE06 single point in VASP, after one in r²SCAN+rVV10 (24 atoms): 281 s on 16 vCPUs (AMD EPYC).", "a crystal's r²SCAN+rVV10 relaxation in VASP, with steps from PET-MAD (5 atoms): 461 s on 8 vCPUs (AMD EPYC).", "a crystal's one-shot HSE06 single point in VASP, after one in r²SCAN+rVV10, 2 runs (5 to 12 atoms): 155 to 158 s each on 8 vCPUs (AMD EPYC).", "a crystal's single points in VASP, in r²SCAN+rVV10, r²SCAN, PBEsol and the LDA, with Bader's charges by critic2 (12 atoms): 230 s on 16 vCPUs (AMD EPYC)."]}